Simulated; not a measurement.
{"formula": "CoRh4Ga3", "space_group": "Pmmm", "property": "relaxed structure and formation energy", "method": {"name": "r²SCAN", "program": "dft", "known_error": "On magnetic metals in our tests, it missed measured formation enthalpies by 0.08 eV per atom and volumes by 2% on average. Its competing phases and elements may have used any of our builds. Put on one zero, their energies agreed within 0.13 meV per atom in nine of ten, but about one magnetic run in fifty ended in another state."}, "notes": ["A learned potential took the relaxation's first steps, and DFT finished it. No distortion of lower symmetry was looked for, except any that an order of spins or orbitals brings, so the crystal may be unstable against one.", "The hull is built from a list of measured and predicted phases of these elements, in the same method. Most of those were relaxed by a learned potential and then loosely by DFT, which in a few left the potential's cell as it was.", "In our tests the cohesive energies of 22 transition metals missed by 0.4 eV per atom on average, and a compound carries its elements' errors in proportion.", "The states at the Fermi level are averaged over about 0.1 eV.", "A label such as Rh1 counts that element's sites, in the structure's order.", "The formation energy is relative to ferromagnetic fcc Co (lower in r²SCAN than its usual form), fcc Rh and α-Ga.", "Our list of phases has no other structure of this formula, so none was compared.", "r²SCAN puts the magnetic metals Cr, Fe and Co too low in energy beside many of their compounds, so one that has been made can seem unstable, most of all where that element is among its competing phases. In our tests, the formation energies of CoSb, Co₂P, Zr₂Co, HfCo₂, FeGe, FeSi and Cr₃Si lay about 0.1 to 0.2 eV per atom above measured ones, but those of Pt's alloys with Cr or Fe (CrPt₃, FePt, FePt₃ and Fe₃Pt) lay about as far below.", "r²SCAN can give a metal moments that are too large, or that the real one lacks, and can choose the wrong order."], "values": {"formation_energy_eV_per_atom": -0.562, "energy_above_hull_meV_per_atom": 16, "cohesive_energy_eV_per_atom": 4.94, "band_gap_eV": 0.0, "states_at_fermi_level_per_eV_per_atom": 0.29, "unenhanced_sommerfeld_coefficient_mJ_per_K2_per_mol_of_atoms": 0.69, "density_g_per_cm3": 10.57, "volume_Å3_per_atom": 13.35, "magnetic_order": "antiferromagnetic", "kind_of_order_is_decided_in_this_method": true, "net_moment_μB_per_formula_unit": 0.0, "dimensions_of_bonding": 3, "is_polar": false, "nearest_neighbours_Å": {"Rh–Ga": 2.53, "Co–Rh": 2.58}, "neighbours": {"Co": "8 Rh (4 at 2.58 and 4 at 2.63 Å), 4 Ga at 2.94 Å and 2 Co at 3.00 Å", "Rh1": "4 Ga at 2.53 Å, 4 Co at 2.58 Å and 6 Rh (2 at 3.00 and 4 at 3.02 Å)", "Rh2": "8 Ga (4 at 2.58 and 4 at 2.65 Å) and 6 Rh (4 at 2.95 and 2 at 3.00 Å)", "Rh3": "6 Ga (2 at 2.55 and 4 at 2.59 Å), 2 Co at 2.63 Å and 6 Rh (2 at 2.95, 2 at 3.00 and 2 at 3.02 Å)", "Ga1": "8 Rh (4 at 2.55 and 4 at 2.58 Å) and 6 Ga (2 at 3.00 and 4 at 3.04 Å)", "Ga2": "8 Rh (2 at 2.53, 4 at 2.59 and 2 at 2.65 Å), 2 Co at 2.94 Å and 4 Ga (2 at 3.00 and 2 at 3.04 Å)"}, "lowest_mixture_of_other_formulas": [{"formula": "CoRh6Ga5", "space_group": "Immm", "share_of_atoms": 0.9, "formation_energy_eV_per_atom": -0.639, "structure_is_from": "Alexandria"}, {"formula": "Co7Rh6", "space_group": "R-3m", "share_of_atoms": 0.093, "formation_energy_eV_per_atom": -0.029, "structure_is_from": "our own calculations"}, {"formula": "Rh", "share_of_atoms": 0.007}], "energy_above_that_mixture_meV_per_atom": 16}, "structure": {"cell": {"a": 2.995, "b": 4.213, "c": 8.462}, "sites": [["Co", "1a", 0, 0, 0], ["Rh", "1f", 0.5, 0.5, 0], ["Rh", "1h", 0.5, 0.5, 0.5], ["Rh", "2s", 0.5, 0, 0.2557], ["Ga", "1c", 0, 0, 0.5], ["Ga", "2r", 0, 0.5, 0.2417]], "relaxed_in": "r²SCAN", "before_relaxation": {"source": "a calculated one from the Alexandria database", "space_group": "Pmmm", "cell": {"a": 2.999, "b": 4.27, "c": 8.57}, "sites": [["Co", "1a", 0, 0, 0], ["Rh", "1f", 0.5, 0.5, 0], ["Rh", "1h", 0.5, 0.5, 0.5], ["Rh", "2s", 0.5, 0, 0.254], ["Ga", "1c", 0, 0, 0.5], ["Ga", "2r", 0, 0.5, 0.2419]]}}, "notes_on_the_results": {"notes": ["Its electrons could fill whole bands, but these overlap the next by at least 1.12 eV."]}, "run_times": {"relaxation_and_ground_state": ["The learned potential PET-OMat, first guess at the structure, which DFT may not use (8 atoms): 12 s on 4 vCPUs (AMD EPYC).", "r²SCAN single point, 4 runs (8 atoms): from 12 s (80 k-points, spin-polarised) to 26 s (512 k-points, spin-polarised, light settings) on 4 vCPUs (AMD EPYC), summing to 75 s.", "r²SCAN single point, 12 runs (spin-polarised): from 12 s (16 atoms, 210 k-points, light settings) to 50 s (32 atoms, 120 k-points, light settings) on 16 vCPUs (AMD EPYC), summing to 5.3 min.", "r²SCAN relaxation, 3 runs (spin-polarised, 5 steps): from 13 s (8 atoms, 324 k-points) to 30 s (16 atoms, 216 k-points) on 16 vCPUs (AMD EPYC), summing to 69 s.", "r²SCAN single point, 5 runs (8 atoms, spin-polarised, light settings): from 44 s (420 k-points) to 55 s (480 k-points) on 4 vCPUs (AMD EPYC), summing to 4.0 min.", "r²SCAN single point with band energies (16 atoms, 420 k-points, bands at 219 k-points, spin-polarised): 55 s on 16 vCPUs (AMD EPYC).", "Together these used 2.3 vCPU-hours."]}}